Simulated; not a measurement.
{"formula": "RbCeZnSe3", "space_group": "Cmcm", "property": "magnetic ground state among collinear orders", "method": {"name": "r²SCAN+rVV10", "program": "dft", "known_error": "On compounds of Ce, Yb and the actinides in our tests, it told rightly whether a magnet has a net moment or is an antiferromagnet in 29 of 41, and gave moments to 30 of 43 that have no magnetic order. Its competing phases and elements may have used any of our builds. Put on one zero, their energies agreed within 0.13 meV per atom in nine of ten, but about one magnetic run in fifty ended in another state."}, "notes": ["The moments are spins alone, and a site's is that within a sphere whose radius is about 0.4 of its atom's shortest bond.", "r²SCAN leaves the 4f electron of trivalent Ce at the Fermi level, which can make an insulator a metal. A partly filled 4f shell has several states in r²SCAN, and a calculation can end in one that is up to 0.1 eV per atom above the lowest.", "The moment on Ce is the spin alone, without the orbital moment, which opposes the spin and is usually larger."], "caution": "Some of these results are doubtful; see the notes after them.", "values": {"magnetic_order": "ferromagnetic", "kind_of_order_is_decided_in_this_method": false, "net_moment_μB_per_formula_unit": 1.0, "magnetisation_T": 0.065, "site_moments_μB": {"Ce": 1.01}, "list_of_orders": [{"order": "spins opposed in all of the Ce–Ce pairs at 4.26 Å, all at 5.66 Å and half at 7.73 Å", "energy_meV_per_magnetic_atom": -86}, {"order": "spins opposed in all of the Ce–Ce pairs at 4.26 Å, half at 5.66 Å and half at 7.73 Å", "energy_meV_per_magnetic_atom": -85}, {"order": "spins opposed in all of the Ce–Ce pairs at 4.26 Å, none at 5.66 Å and half at 7.73 Å", "energy_meV_per_magnetic_atom": -85}, {"order": "spins opposed in none of the Ce–Ce pairs at 4.26 Å, half at 5.66 Å and all at 7.73 Å", "energy_meV_per_magnetic_atom": -0.3}, {"order": "parallel spins", "energy_meV_per_magnetic_atom": 0}]}, "structure": {"cell": {"a": 4.257, "b": 14.872, "c": 11.316}, "sites": [["Rb", "4c", 0, 0.2572, 0.25], ["Ce", "4a", 0, 0, 0], ["Zn", "4c", 0, 0.5397, 0.25], ["Se", "4c", 0, 0.9402, 0.25], ["Se", "8f", 0, 0.3718, 0.5697]], "relaxed_in": "r²SCAN+rVV10", "starting_structure": "a calculated one from the Open Quantum Materials Database"}, "ground_state": {"method": "r²SCAN+rVV10", "program": "dft", "energy_above_hull_meV_per_atom": 7}, "notes_on_the_results": {"notes": ["By their coarse meshes of k-points, the list's energies can be several meV off.", "The magnetic order is undecided, since the lowest states are too close to rank with confidence. One of them has opposed spins and no net moment, and the values are for another. The pairs that Se bridges at over 140° are Ce–Se–Ce at 5.66 Å (145°).", "No state is clearly lower than this one, of those found from ten collinear starts. The list's distances and energies, per Ce, are from rougher runs with fewer k-points, on the structure relaxed from parallel spins. With the full k-points, and relaxed only where that promised a gain, the best other state lies 0.3 meV per Ce lower. That is so slight that parallel spins are shown by convention. The list leaves out further states, from −0.2 up.", "The rougher runs and the final ones disagree by far more than their k-points explain, so they probably reached different fillings of the orbitals. So the differences from parallel spins in the list aren't couplings of the spins, and the order is in doubt.", "Beside the open 4f shell of trivalent Ce, the gap in r²SCAN+rVV10 usually opens at the 4f levels, and one of this size was typically a third of HSE06's in our tests."]}}